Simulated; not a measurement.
{"formula": "Sc2RhZn3", "space_group": "R-3m", "property": "plasma frequency and Fermi velocity", "method": {"name": "r²SCAN", "program": "The DFT code and BoltzTraP2 26.3.1", "known_error": "In our tests on 28 metals, its plasma frequencies missed the measured ones by 13% in the median and were mostly too high, most of all in the magnets Fe and FeSn, at 1.7 and 2.6 times the measured."}, "notes": ["BoltzTraP2 interpolated the bands from 1652 irreducible k-points. The sums over the Fermi surface are at 300 K, without spin–orbit coupling. The plasma frequency is Drude's, unscreened. All electrons are taken to have one mean free path λ, which isn't calculated. Correlations that make electrons heavier are left out."], "values": {"plasma_frequency_eV": 4.51, "rms_fermi_velocity_1e5_m_per_s": 4.2, "resistivity_times_mean_free_path_1e-16_ohm_m2": 10.8, "lowest_plasma_frequency_eV": 4.16, "highest_plasma_frequency_eV": 4.67, "resistivity_times_mean_free_path_along_best_axis_1e-16_ohm_m2": 10.3, "resistivity_times_mean_free_path_along_worst_axis_1e-16_ohm_m2": 12.0}, "structure": {"cell": {"a": 5.1, "c": 12.97}, "sites": [["Sc", "6c", 0, 0, 0.3747], ["Rh", "3a", 0, 0, 0], ["Zn", "9d", 0.5, 0, 0.5]], "relaxed_in": "r²SCAN", "starting_structure": "a calculated one from the Alexandria database"}, "ground_state": {"method": "r²SCAN", "program": "dft", "energy_above_hull_meV_per_atom": 44, "magnetic_order": "none"}, "notes_on_the_results": {"notes": ["The plasma frequency is 4.67 eV in the ab plane and 4.16 along c, with a root mean square of 4.51. On their own k-mesh, these sums have 0.71 states per eV and atom at the Fermi level.", "The resistivity times λ is 10.3 × 10⁻¹⁶ Ω m² in the ab plane and 12.0 along c, with a harmonic mean of 10.8."]}, "run_times": {"this_property": ["r²SCAN single point with band energies, 5 runs (6 atoms, 448 k-points): from 6 s (bands at 85 k-points) to 20 s (bands at 320 k-points) on 4 vCPUs (AMD EPYC), summing to 81 s.", "r²SCAN single point with band energies, 2 runs (6 atoms, 448 k-points): 9 s (bands at 580 k-points) and 18 s (bands at 1,652 k-points) on 16 vCPUs (AMD EPYC).", "BoltzTraP2, band interpolation and Boltzmann transport, 4 runs (6 atoms, 5 bands): from 5 s (85 irreducible k-points) to 20 s (1,652 irreducible k-points) on 4 vCPUs (AMD EPYC), summing to 39 s.", "Together these used 15 vCPU-minutes."]}}